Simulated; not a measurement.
{"formula": "CrNi2Pd", "space_group": "P4/mmm", "property": "relaxed structure and formation energy", "method": {"name": "r²SCAN", "program": "dft", "known_error": "On magnetic metals in our tests, it missed measured formation enthalpies by 0.08 eV per atom and volumes by 2% on average. Its competing phases and elements may have used any of our builds. Put on one zero, their energies agreed within 0.13 meV per atom in nine of ten, but about one magnetic run in fifty ended in another state."}, "notes": ["A learned potential took the relaxation's first steps, and DFT finished it. No distortion of lower symmetry was looked for, except any that an order of spins or orbitals brings, so the crystal may be unstable against one.", "The hull is built from a list of measured and predicted phases of these elements, in the same method. Most of those were relaxed by a learned potential and then loosely by DFT, which in a few left the potential's cell as it was.", "In our tests the cohesive energies of 22 transition metals missed by 0.4 eV per atom on average, and a compound carries its elements' errors in proportion.", "The states at the Fermi level are averaged over about 0.1 eV.", "Our list of phases has no other structure of this formula, so none was compared.", "r²SCAN puts the magnetic metals Cr, Fe and Co too low in energy beside many of their compounds, so one that has been made can seem unstable, most of all where that element is among its competing phases. In our tests, the formation energies of CoSb, Co₂P, Zr₂Co, HfCo₂, FeGe, FeSi and Cr₃Si lay about 0.1 to 0.2 eV per atom above measured ones, but those of Pt's alloys with Cr or Fe (CrPt₃, FePt, FePt₃ and Fe₃Pt) lay about as far below.", "r²SCAN can give a metal moments that are too large, or that the real one lacks, and can choose the wrong order."], "values": {"formation_energy_eV_per_atom": 0.012, "energy_above_hull_meV_per_atom": 86, "cohesive_energy_eV_per_atom": 4.21, "band_gap_eV": 0.0, "states_at_fermi_level_per_eV_per_atom": 0.92, "unenhanced_sommerfeld_coefficient_mJ_per_K2_per_mol_of_atoms": 2.16, "density_g_per_cm3": 9.24, "volume_Å3_per_atom": 12.39, "magnetic_order": "ferrimagnetic", "kind_of_order_is_decided_in_this_method": true, "net_moment_μB_per_formula_unit": 0.83, "dimensions_of_bonding": 3, "is_polar": false, "nearest_neighbours_Å": {"Cr–Ni": 2.59, "Ni–Pd": 2.59}, "neighbours": {"Cr": "8 Ni at 2.59 Å and 4 Pd at 2.61 Å [cuboctahedron]", "Ni": "4 Cr at 2.59 Å, 4 Pd at 2.59 Å and 4 Ni at 2.61 Å [cuboctahedron]", "Pd": "8 Ni at 2.59 Å and 4 Cr at 2.61 Å [cuboctahedron]"}, "shortest_distances_of_other_pairs_Å": {"Cr–Cr": 3.65, "Pd–Pd": 3.65}, "lowest_mixture_of_other_formulas": [{"formula": "CrPd", "space_group": "P4/mmm", "share_of_atoms": 0.5, "formation_energy_eV_per_atom": -0.149, "structure_is_by_analogy": true}, {"formula": "Ni", "share_of_atoms": 0.5}], "energy_above_that_mixture_meV_per_atom": 86}, "structure": {"cell": {"a": 3.686, "c": 3.649}, "sites": [["Cr", "1a", 0, 0, 0], ["Ni", "2e", 0, 0.5, 0.5], ["Pd", "1c", 0.5, 0.5, 0]], "relaxed_in": "r²SCAN", "before_relaxation": {"source": "a calculated one from the Alexandria database", "space_group": "P4/mmm", "cell": {"a": 3.701, "c": 3.658}, "sites": [["Cr", "1a", 0, 0, 0], ["Ni", "2e", 0, 0.5, 0.5], ["Pd", "1c", 0.5, 0.5, 0]]}}, "notes_on_the_results": {"notes": ["The formation energy is relative to antiferromagnetic bcc Cr, ferromagnetic fcc Ni and fcc Pd (ferromagnetic in r²SCAN, unlike the real metal; the moments lower that metal by about 10 meV per Pd atom)."]}, "run_times": {"relaxation_and_ground_state": ["The learned potential PET-OMat, first guess at the structure, which DFT may not use (4 atoms): 12 s on 4 vCPUs (AMD EPYC).", "r²SCAN single point, 2 runs (4 atoms, spin-polarised): 58 s (200 k-points) and 91 s (864 k-points, light settings) on 4 vCPUs (AMD EPYC).", "r²SCAN relaxation (4 atoms, 686 k-points, spin-polarised, 5 steps): 15 s on 4 vCPUs (AMD EPYC).", "r²SCAN relaxation, 4 runs (spin-polarised, 5 steps): from 10 s (8 atoms, 7×7×7 k-mesh) to 22 s (4 atoms, 4,312 k-points) on 16 vCPUs (AMD EPYC), summing to 53 s.", "r²SCAN single point, 7 runs (light settings): from 6 s (4 atoms, 864 k-points) to 32 s (8 atoms, 432 k-points, spin-polarised) on 4 vCPUs (AMD EPYC), summing to 2.1 min.", "r²SCAN single point (8 atoms, 13×13×13 k-mesh, spin-polarised): 19 s on 16 vCPUs (AMD EPYC).", "r²SCAN single point with band energies (8 atoms, 13×13×13 k-mesh, bands at 200 k-points, spin-polarised): 24 s on 16 vCPUs (AMD EPYC).", "Together these used 46 vCPU-minutes."]}}